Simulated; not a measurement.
{"series": "Crystals in I4/mmm with 2 Ge, 2 Rh and 1 X in the primitive cell: Hall coefficients", "what_changes": "the element X, and at times its site or the structure's type", "about": "These values are gathered from the members' own records, and the series may have further members that aren't given here. A pair of members is compared in the methods that have both. The methods disagree on it if two put it in opposite orders, each by more than any stated margin, and it's otherwise too close to tell if one is within that margin. Signs are counted likewise. A percentage is null where the mean size is within the margin. Agreement between methods doesn't show that they're right.", "quantities": [{"quantity": "the mean weak-field Hall coefficient at 295 K, for equal mean free paths, in 1e-10 m³/C", "methods_and_checks": ["Plane-wave PAW DFT, on perfect crystals at zero pressure, some of which may really be disordered, or stable only at another pressure or temperature. The main method is r²SCAN. Every method takes the main one's 0 K lattice. The transport is semiclassical, and the scattering isn't calculated: all states are assumed to have equal paths. The mean is a third of the Hall tensor's trace, and is negative for electrons. Our Hall coefficients missed their lab check, which was fixed beforehand for equal paths. In 15 nonmagnetic compounds at room temperature, two of them silicides and none an aluminide, the main method's differed from the measured ones by a median 59%, with one sign wrong, and 5 of 14 elements' signs were wrong too. For equal times the compounds' differed by 57%, with no sign wrong. With the phonons' own scattering they differed by 39%, with no sign wrong, in the 14 that gave a value. Most of the measurements are of films or were read off figures, and three doubtful ones were left out. Other studies of three of our worst misses, which we looked for only afterwards, differ from those used by up to tenfold and lie nearer to ours, so these figures may overstate our errors up to twofold."], "members": [{"member": "CaRh2Ge2 (I4/mmm)", "note": "In HSE06 the program warned of a possible lower state, with a gap or unpaired spins, though true metals can get that warning too. None was searched for. The mean Hall coefficient's sign depends on the scattering: r²SCAN's for equal paths is the opposite of that for equal times, and so may be wrong. In r²SCAN its bands' parts of the mean Hall coefficient for equal paths nearly cancel, so unequal scattering could change even its sign.", "r²SCAN": -0.011, "PBEsol": -0.656, "LAK": 0.431, "HSE06": 0.513, "r²SCAN with spin–orbit coupling": -0.109}, {"member": "SrRh2Ge2 (I4/mmm)", "note": "In HSE06 the program warned of a possible lower state, with a gap or unpaired spins, though true metals can get that warning too. None was searched for. The mean Hall coefficient's sign depends on the scattering: r²SCAN's for equal paths is the opposite of that for equal times, and so may be wrong. In r²SCAN its bands' parts of the mean Hall coefficient for equal paths nearly cancel, so unequal scattering could change even its sign.", "r²SCAN": -1.38, "PBEsol": -1.44, "LAK": -1.38, "HSE06": 0.493, "r²SCAN with spin–orbit coupling": -1.27}, {"member": "YRh2Ge2 (I4/mmm)", "note": "For a field along at least one axis, the Hall coefficient's sign depends on the scattering.", "r²SCAN": 2.51, "PBEsol": 2.29, "LAK": 3.36, "HSE06": 3.13, "r²SCAN with spin–orbit coupling": 2.44}, {"member": "BaRh2Ge2 (I4/mmm)", "note": "The mean Hall coefficient's sign depends on the scattering: r²SCAN's for equal paths is the opposite of that for equal times, and so may be wrong. In r²SCAN its bands' parts of the mean Hall coefficient for equal paths nearly cancel, so unequal scattering could change even its sign.", "r²SCAN": -1.08, "PBEsol": -1.06, "LAK": -0.7, "HSE06": 2.21, "r²SCAN with spin–orbit coupling": -1.09}, {"member": "LaRh2Ge2 (I4/mmm)", "note": "For a field along at least one axis, the Hall coefficient's sign depends on the scattering. In r²SCAN its bands' parts of the mean Hall coefficient for equal paths nearly cancel, so unequal scattering could change even its sign. In r²SCAN its ρλ differs 2.1-fold between directions, so a polycrystal's Hall coefficient can lie far from this mean.", "r²SCAN": 0.455, "PBEsol": 0.266, "LAK": 0.59, "HSE06": 2.0, "r²SCAN with spin–orbit coupling": 0.556}], "agreement": {"margin": 0.05, "all methods": {"on_each_member's_sign": {"agree": 2, "disagree": 3}, "on_each_pair's_order": {"agree": 7, "disagree": 2, "too_close_to_tell": 1}}, "PBEsol against r²SCAN": {"on_each_member's_sign": {"agree": 4, "disagree": 0, "too_close_to_tell": 1}, "on_each_pair's_order": {"agree": 10, "disagree": 0}, "mean_difference": -0.219, "mean_absolute_difference_as_percent_of_the_mean_size": 20.9, "mean_absolute_difference_in_changes_between_members_as_percent_of_their_mean_size": 16.0}, "LAK against r²SCAN": {"on_each_member's_sign": {"agree": 4, "disagree": 0, "too_close_to_tell": 1}, "on_each_pair's_order": {"agree": 10, "disagree": 0}, "mean_difference": 0.361, "mean_absolute_difference_as_percent_of_the_mean_size": 33.2, "mean_absolute_difference_in_changes_between_members_as_percent_of_their_mean_size": 21.5}, "HSE06 against r²SCAN": {"on_each_member's_sign": {"agree": 2, "disagree": 2, "too_close_to_tell": 1}, "on_each_pair's_order": {"agree": 7, "disagree": 2, "too_close_to_tell": 1}, "mean_difference": 1.57, "mean_absolute_difference_as_percent_of_the_mean_size": 144.4, "mean_absolute_difference_in_changes_between_members_as_percent_of_their_mean_size": 72.8}, "r²SCAN with spin–orbit coupling against r²SCAN": {"on_each_member's_sign": {"agree": 4, "disagree": 0, "too_close_to_tell": 1}, "on_each_pair's_order": {"agree": 10, "disagree": 0}, "mean_difference": 0.0066, "mean_absolute_difference_as_percent_of_the_mean_size": 7.2, "mean_absolute_difference_in_changes_between_members_as_percent_of_their_mean_size": 6.3}}}, {"quantity": "the mean weak-field Hall coefficient at 295 K, for equal relaxation times, in 1e-10 m³/C", "methods_and_checks": ["Plane-wave PAW DFT, on perfect crystals at zero pressure, some of which may really be disordered, or stable only at another pressure or temperature. The main method is r²SCAN. Every method takes the main one's 0 K lattice. The transport is semiclassical, and the scattering isn't calculated: all states are assumed to have equal times. The mean is a third of the Hall tensor's trace, and is negative for electrons. Our Hall coefficients missed their lab check, which was fixed beforehand for equal paths. In 15 nonmagnetic compounds at room temperature, two of them silicides and none an aluminide, the main method's differed from the measured ones by a median 59%, with one sign wrong, and 5 of 14 elements' signs were wrong too. For equal times the compounds' differed by 57%, with no sign wrong. With the phonons' own scattering they differed by 39%, with no sign wrong, in the 14 that gave a value. Most of the measurements are of films or were read off figures, and three doubtful ones were left out. Other studies of three of our worst misses, which we looked for only afterwards, differ from those used by up to tenfold and lie nearer to ours, so these figures may overstate our errors up to twofold."], "members": [{"member": "CaRh2Ge2 (I4/mmm)", "note": "In HSE06 the program warned of a possible lower state, with a gap or unpaired spins, though true metals can get that warning too. None was searched for. The mean Hall coefficient's sign depends on the scattering: r²SCAN's for equal paths is the opposite of that for equal times, and so may be wrong. In r²SCAN its bands' parts of the mean Hall coefficient for equal paths nearly cancel, so unequal scattering could change even its sign.", "r²SCAN": 2.5, "PBEsol": 2.33, "LAK": 2.54, "HSE06": 2.22, "r²SCAN with spin–orbit coupling": 2.51}, {"member": "SrRh2Ge2 (I4/mmm)", "note": "In HSE06 the program warned of a possible lower state, with a gap or unpaired spins, though true metals can get that warning too. None was searched for. The mean Hall coefficient's sign depends on the scattering: r²SCAN's for equal paths is the opposite of that for equal times, and so may be wrong. In r²SCAN its bands' parts of the mean Hall coefficient for equal paths nearly cancel, so unequal scattering could change even its sign.", "r²SCAN": 1.77, "PBEsol": 1.66, "LAK": 1.98, "HSE06": 2.92, "r²SCAN with spin–orbit coupling": 1.86}, {"member": "YRh2Ge2 (I4/mmm)", "note": "For a field along at least one axis, the Hall coefficient's sign depends on the scattering.", "r²SCAN": 7.64, "PBEsol": 7.21, "LAK": 7.8, "HSE06": 6.59, "r²SCAN with spin–orbit coupling": 7.28}, {"member": "BaRh2Ge2 (I4/mmm)", "note": "The mean Hall coefficient's sign depends on the scattering: r²SCAN's for equal paths is the opposite of that for equal times, and so may be wrong. In r²SCAN its bands' parts of the mean Hall coefficient for equal paths nearly cancel, so unequal scattering could change even its sign.", "r²SCAN": 3.0, "PBEsol": 2.87, "LAK": 3.6, "HSE06": 5.7, "r²SCAN with spin–orbit coupling": 2.9}, {"member": "LaRh2Ge2 (I4/mmm)", "note": "For a field along at least one axis, the Hall coefficient's sign depends on the scattering. In r²SCAN its bands' parts of the mean Hall coefficient for equal paths nearly cancel, so unequal scattering could change even its sign. In r²SCAN its ρλ differs 2.1-fold between directions, so a polycrystal's Hall coefficient can lie far from this mean.", "r²SCAN": 4.12, "PBEsol": 3.89, "LAK": 4.43, "HSE06": 5.32, "r²SCAN with spin–orbit coupling": 4.04}], "agreement": {"margin": 0.05, "all methods": {"on_each_member's_sign": {"agree": 5, "disagree": 0}, "on_each_pair's_order": {"agree": 8, "disagree": 2}}, "PBEsol against r²SCAN": {"on_each_member's_sign": {"agree": 5, "disagree": 0}, "on_each_pair's_order": {"agree": 10, "disagree": 0}, "mean_difference": -0.214, "mean_absolute_difference_as_percent_of_the_mean_size": 5.6, "mean_absolute_difference_in_changes_between_members_as_percent_of_their_mean_size": 5.5}, "LAK against r²SCAN": {"on_each_member's_sign": {"agree": 5, "disagree": 0}, "on_each_pair's_order": {"agree": 10, "disagree": 0}, "mean_difference": 0.264, "mean_absolute_difference_as_percent_of_the_mean_size": 6.9, "mean_absolute_difference_in_changes_between_members_as_percent_of_their_mean_size": 9.5}, "HSE06 against r²SCAN": {"on_each_member's_sign": {"agree": 5, "disagree": 0}, "on_each_pair's_order": {"agree": 8, "disagree": 2}, "mean_difference": 0.744, "mean_absolute_difference_as_percent_of_the_mean_size": 33.5, "mean_absolute_difference_in_changes_between_members_as_percent_of_their_mean_size": 67.2}, "r²SCAN with spin–orbit coupling against r²SCAN": {"on_each_member's_sign": {"agree": 5, "disagree": 0}, "on_each_pair's_order": {"agree": 10, "disagree": 0}, "mean_difference": -0.088, "mean_absolute_difference_as_percent_of_the_mean_size": 3.4, "mean_absolute_difference_in_changes_between_members_as_percent_of_their_mean_size": 7.6}}}, {"quantity": "the transverse magnetoresistance at 295 K, in 10 T and for a path of 10 nm, in %", "methods_and_checks": ["Plane-wave PAW DFT, on perfect crystals at zero pressure, some of which may really be disordered, or stable only at another pressure or temperature. The main method is r²SCAN. Every method takes the main one's 0 K lattice. The transport is semiclassical, and the scattering isn't calculated: all states are assumed to have equal paths. It's a mean over three axes at right angles, and has no lab check."], "members": [{"member": "CaRh2Ge2 (I4/mmm)", "note": "In HSE06 the program warned of a possible lower state, with a gap or unpaired spins, though true metals can get that warning too. None was searched for.", "r²SCAN": 0.5, "PBEsol": 0.63, "LAK": 0.41, "HSE06": 0.35, "r²SCAN with spin–orbit coupling": 0.49}, {"member": "SrRh2Ge2 (I4/mmm)", "note": "In HSE06 the program warned of a possible lower state, with a gap or unpaired spins, though true metals can get that warning too. None was searched for.", "r²SCAN": 0.67, "PBEsol": 0.68, "LAK": 0.68, "HSE06": 0.38, "r²SCAN with spin–orbit coupling": 0.59}, {"member": "YRh2Ge2 (I4/mmm)", "r²SCAN": 0.78, "PBEsol": 0.85, "LAK": 0.64, "HSE06": 0.38, "r²SCAN with spin–orbit coupling": 0.74}, {"member": "BaRh2Ge2 (I4/mmm)", "r²SCAN": 0.86, "PBEsol": 0.8, "LAK": 0.84, "HSE06": 0.53, "r²SCAN with spin–orbit coupling": 0.81}, {"member": "LaRh2Ge2 (I4/mmm)", "r²SCAN": 0.74, "PBEsol": 0.76, "LAK": 0.72, "HSE06": 0.54, "r²SCAN with spin–orbit coupling": 0.67}], "agreement": {"margin": 0.01, "all methods": {"on_each_member's_sign": {"agree": 5, "disagree": 0}, "on_each_pair's_order": {"agree": 6, "disagree": 3, "too_close_to_tell": 1}}, "PBEsol against r²SCAN": {"on_each_member's_sign": {"agree": 5, "disagree": 0}, "on_each_pair's_order": {"agree": 9, "disagree": 1}, "mean_difference": 0.034, "mean_absolute_difference_as_percent_of_the_mean_size": 8.2, "mean_absolute_difference_in_changes_between_members_as_percent_of_their_mean_size": 53.0}, "LAK against r²SCAN": {"on_each_member's_sign": {"agree": 5, "disagree": 0}, "on_each_pair's_order": {"agree": 8, "disagree": 2}, "mean_difference": -0.052, "mean_absolute_difference_as_percent_of_the_mean_size": 7.9, "mean_absolute_difference_in_changes_between_members_as_percent_of_their_mean_size": 44.6}, "HSE06 against r²SCAN": {"on_each_member's_sign": {"agree": 5, "disagree": 0}, "on_each_pair's_order": {"agree": 7, "disagree": 1, "too_close_to_tell": 2}, "mean_difference": -0.274, "mean_absolute_difference_as_percent_of_the_mean_size": 38.6, "mean_absolute_difference_in_changes_between_members_as_percent_of_their_mean_size": 75.9}, "r²SCAN with spin–orbit coupling against r²SCAN": {"on_each_member's_sign": {"agree": 5, "disagree": 0}, "on_each_pair's_order": {"agree": 10, "disagree": 0}, "mean_difference": -0.05, "mean_absolute_difference_as_percent_of_the_mean_size": 7.0, "mean_absolute_difference_in_changes_between_members_as_percent_of_their_mean_size": 20.5}}}]}